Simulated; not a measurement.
{"formula": "La3BeInS7", "space_group": "P6_3", "property": "electric field gradients and quadrupole couplings", "method": {"name": "r²SCAN", "program": "dft", "known_error": "In our tests on 74 crystals, 83 quadrupole couplings of various elements lay typically 10% from the measured ones, and within 25% four times in five, though small ones can be far off."}, "notes": ["The gradients are for atoms at rest. Vzz is the tensor's principal value of largest size. A coupling is the size of eQVzz/h, for the isotope's tabulated quadrupole moment Q (Stone, IAEA, INDC(NDS)-0833, 2021). A site's number counts its element's sites in the structure's order.", "Spin–orbit coupling is left out, which can move the gradients at and beside In. In our tests it moved some heavy elements' by next to nothing, and Bi's in Bi₂Se₃ by over half.", "The remaining notes are on the crystal's structure and ground state.", "The gap in r²SCAN is typically 20 to 30% too narrow, by our tests."], "structure": {"cell": {"a": 10.202, "c": 6.213}, "sites": [["La", "6c", 0.1416, 0.3947, 0], ["Be", "2b", "1/3", "2/3", 0.4124], ["In", "2a", 0, 0, 0.2943], ["S", "2b", "1/3", "2/3", 0.759], ["S", "6c", 0.0871, 0.2364, 0.5525], ["S", "6c", 0.1133, 0.5916, 0.282]], "relaxed_in": "r²SCAN", "starting_structure": "a calculated one from the Materials Project"}, "values": {"sites": {"La": {"Vzz_1e21_V_per_m2": 9.28, "asymmetry": 0.56, "isotope": "139La", "quadrupole_coupling_size_MHz": 46.2, "highest_NQR_line_MHz": 9.58}, "Be": {"Vzz_1e21_V_per_m2": 0.084, "asymmetry": 0.0, "isotope": "9Be", "quadrupole_coupling_size_MHz": 0.108, "highest_NQR_line_MHz": 0.054}, "In": {"Vzz_1e21_V_per_m2": 0.71, "asymmetry": 0.0, "Vzz_axis": "along c", "isotope": "115In", "quadrupole_coupling_size_MHz": 13.2, "highest_NQR_line_MHz": 2.21}, "S1": {"Vzz_1e21_V_per_m2": 2.39, "asymmetry": 0.0, "isotope": "33S", "quadrupole_coupling_size_MHz": 4.0, "highest_NQR_line_MHz": 2.0}, "S2": {"Vzz_1e21_V_per_m2": -5.19, "asymmetry": 0.13, "isotope": "33S", "quadrupole_coupling_size_MHz": 8.71, "highest_NQR_line_MHz": 4.37}, "S3": {"Vzz_1e21_V_per_m2": 2.27, "asymmetry": 0.39, "isotope": "33S", "quadrupole_coupling_size_MHz": 3.8, "highest_NQR_line_MHz": 1.95}}}, "ground_state": {"method": "r²SCAN", "program": "dft", "energy_above_hull_meV_per_atom": 76, "magnetic_order": "none"}, "notes_on_the_results": {"notes": ["By Löwdin's projections, In's p orbital along the axis of Vzz holds 0.53 electrons, and the two across it 0.56 each on average. These counts move charge from anions to cations, so they compare only between sites with like neighbours, and to about 0.03 electron. In our tests an imbalance of under 0.2 electron followed the gradient poorly."]}, "run_times": {"this_property": ["r²SCAN single point with electric field gradients (24 atoms, 96 k-points): 15 s on 16 vCPUs (AMD EPYC).", "r²SCAN single point (24 atoms, 96 k-points): 28 s on 16 vCPUs (AMD EPYC).", "Together these used 11 vCPU-minutes."]}}